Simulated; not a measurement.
{"formula": "ErCuAs2", "space_group": "P4/nmm", "property": "plasma frequency and Fermi velocity", "method": {"name": "r²SCAN", "program": "Our DFT code and BoltzTraP2 26.3.1", "known_error": "In our tests on 28 metals, its plasma frequencies missed the measured ones by 13% in the median and were mostly too high, most of all in the magnets Fe and FeSn, at 1.7 and 2.6 times the measured."}, "notes": ["BoltzTraP2 interpolated the bands from 16065 irreducible k-points. The sums over the Fermi surface are at 300 K, without spin–orbit coupling. The plasma frequency is Drude's, unscreened. All electrons are taken to have one mean free path λ, which isn't calculated. Correlations that make electrons heavier are left out.", "The remaining notes are on the crystal's structure and ground state.", "Er is calculated as trivalent, with its 4f electrons held in the core, so their moment and levels are left out. Its PAW file is pslibrary's, regenerated with an added f projector that was set by agreement with VASP."], "values": {"plasma_frequency_eV": 5.43, "rms_fermi_velocity_1e5_m_per_s": 10.9, "resistivity_times_mean_free_path_1e-16_ohm_m2": 20.2, "lowest_plasma_frequency_eV": 1.24, "highest_plasma_frequency_eV": 6.59, "resistivity_times_mean_free_path_along_best_axis_1e-16_ohm_m2": 13.8, "resistivity_times_mean_free_path_along_worst_axis_1e-16_ohm_m2": 276}, "structure": {"origin_choice": 2, "cell": {"a": 3.857, "c": 9.806}, "sites": [["Er", "2c", 0.25, 0.25, 0.2647], ["Cu", "2a", 0.75, 0.25, 0], ["As", "2b", 0.75, 0.25, 0.5], ["As", "2c", 0.25, 0.25, 0.8394]], "relaxed_in": "r²SCAN", "starting_structure": "a measured one from the Crystallography Open Database"}, "ground_state": {"method": "r²SCAN", "program": "our DFT code", "energy_above_hull_meV_per_atom": 0, "magnetic_order_without_4f_moments": "none"}, "notes_on_the_results": {"notes": ["The plasma frequency is 6.59 eV in the ab plane and 1.24 along c, with a root mean square of 5.43. On their own k-mesh, these sums have 0.17 states per eV and atom at the Fermi level.", "The resistivity times λ is 13.8 × 10⁻¹⁶ Ω m² in the ab plane and 276 along c, with a harmonic mean of 20.2."]}, "run_times": {"this_property": ["Our DFT code, r²SCAN single point with band energies, 2 runs (8 atoms, 294 k-points): 22 s (bands at 60 k-points) and 32 s (bands at 147 k-points) on 4 vCPUs (AMD EPYC).", "Our DFT code, r²SCAN single point with band energies, 23 runs (8 atoms, 294 k-points): from 9 s (bands at 355 k-points) to 41 s (bands at 1,488 k-points) on 16 vCPUs (AMD EPYC), summing to 8.8 min.", "BoltzTraP2, band interpolation and Boltzmann transport, 5 runs (8 atoms, 4 bands): from 7 s (60 irreducible k-points) to 38 s (2,142 irreducible k-points) on 4 vCPUs (AMD EPYC), summing to 71 s.", "BoltzTraP2, band interpolation and Boltzmann transport, 2 runs (8 atoms, 4 bands): 3.1 min (5,950 irreducible k-points) and 22 min (16,065 irreducible k-points) on 32 vCPUs.", "Together these used 16 vCPU-hours."]}}